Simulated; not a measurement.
{"formula": "SrCuGe", "space_group": "P-6m2", "property": "relaxed structure and formation energy", "method": {"name": "r²SCAN", "program": "dft", "known_error": "On alloys and other crystals with few anions or none in our tests, it missed measured formation enthalpies by 0.05 eV per atom and volumes by 1.5% on average. Its competing phases and elements may have used any of our builds. Put on one zero, their energies agreed within 0.13 meV per atom in nine of ten, but about one magnetic run in fifty ended in another state."}, "notes": ["The hull is built from a list of measured and predicted phases of these elements, in the same method. Most of those were relaxed by a learned potential and then loosely by DFT, which in a few left the potential's cell as it was.", "In our tests the cohesive energies of 22 transition metals missed by 0.4 eV per atom on average, and a compound carries its elements' errors in proportion.", "The states at the Fermi level are averaged over about 0.1 eV.", "The formation energy is relative to fcc Sr (ferromagnetic in r²SCAN, unlike the real metal; the moments lower that metal by about 8 meV per Sr atom), fcc Cu and diamond Ge.", "The relaxed crystal is itself among the listed phases, one from the Materials Project."], "caution": "Some of these results are doubtful; see the notes after them.", "structure": {"cell": {"a": 4.173, "c": 4.64}, "sites": [["Sr", "1a", 0, 0, 0], ["Cu", "1d", "1/3", "2/3", 0.5], ["Ge", "1f", "2/3", "1/3", 0.5]], "relaxed_in": "r²SCAN", "before_relaxation": {"source": "a guess, made by putting other elements into a known structure and scaling its cell", "space_group": "P-6m2", "cell": {"a": 4.6, "c": 3.727}, "sites": [["Sr", "1a", 0, 0, 0], ["Cu", "1d", "1/3", "2/3", 0.5], ["Ge", "1f", "2/3", "1/3", 0.5]]}}, "values": {"formation_energy_eV_per_atom": -0.46, "energy_above_hull_meV_per_atom": 21, "cohesive_energy_eV_per_atom": 3.65, "band_gap_eV": 0.0, "states_at_fermi_level_per_eV_per_atom": 0.59, "unenhanced_sommerfeld_coefficient_mJ_per_K2_per_mol_of_atoms": 1.38, "density_g_per_cm3": 5.31, "volume_Å3_per_atom": 23.33, "magnetic_order": "none", "dimensions_of_bonding": 3, "is_polar": false, "nearest_neighbours_Å": {"Cu–Ge": 2.41, "Sr–Cu": 3.34}, "neighbours": {"Sr": "6 Cu at 3.34 Å and 6 Ge at 3.34 Å", "Cu": "3 Ge at 2.41 Å and 6 Sr at 3.34 Å", "Ge": "3 Cu at 2.41 Å and 6 Sr at 3.34 Å"}, "lowest_mixture_of_other_formulas": [{"formula": "SrGe", "space_group": "Cmcm", "share_of_atoms": 0.667, "formation_energy_eV_per_atom": -0.721, "structure_is_from": "the Materials Project"}, {"formula": "Cu", "share_of_atoms": 0.333}], "energy_above_that_mixture_meV_per_atom": 21}, "notes_on_the_results": {"notes": ["DFT reaches this structure both by itself and after a learned potential has taken the relaxation's first steps. No distortion of lower symmetry was looked for, except any that an order of spins or orbitals brings, so the crystal may be unstable against one.", "The crystal's relaxation moved far from the starting structure.", "Another structure of this formula, one built by analogy with a form of SrCuSi, in space group P6_3/mmc, lies 3 meV per atom below the crystal, which counts as a tie, and has nearly the same volume.", "No lower state came from starting with parallel or opposed spins."]}, "run_times": {"relaxation_and_ground_state": ["The learned potential PET-MAD, first guess at the structure, which DFT may not use (3 atoms): 12 s on 4 vCPUs (AMD EPYC).", "r²SCAN single point, 10 runs: from 6 s (3 atoms, 180 k-points, spin-polarised) to 32 s (6 atoms, 400 k-points, spin-polarised, light settings) on 4 vCPUs (AMD EPYC), summing to 2.2 min.", "r²SCAN relaxation, 4 runs (3 atoms): from 7 s (294 k-points, 2 steps) to 11 s (7×7×7 k-mesh, 6 steps) on 4 vCPUs (AMD EPYC), summing to 39 s.", "r²SCAN relaxation (3 atoms, 3,840 k-points, 6 steps): 15 s on 16 vCPUs (AMD EPYC).", "r²SCAN single point with band energies (3 atoms, 900 k-points, bands at 248 k-points): 13 s on 4 vCPUs (AMD EPYC).", "Together these used 17 vCPU-minutes."]}}